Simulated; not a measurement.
{"formula": "Rb2MoCl6", "space_group": "R-3m", "property": "band gap", "method": {"name": "HSE06, without phonons or spin–orbit coupling", "program": "dft", "known_error": "In our one test on a magnet of a 4d or 5d metal HSE06's gap was about 2 eV wider than the measured one, and in 44 magnetic insulators of 3d metals it missed by 0.7 eV on average."}, "notes": ["Whether the gap is direct is judged in the zone of the magnetic cell, which is twice as large as the crystal's primitive cell and folds its bands.", "An atomic sphere holds only a third to three quarters of a 4d or 5d ion's spin.", "The remaining notes are on the crystal's structure and ground state.", "r²SCAN+U+rVV10 can choose the wrong magnetic order, or give one to a crystal that really has none.", "With a U, an order of the d orbitals can distort a crystal far more than it really does."], "caution": "The crystal's structure or ground state is in some doubt; see the notes after the results.", "values": {"band_gap_eV": 1.5, "gap_type": "indirect", "least_direct_gap_eV": 1.63, "sizes_of_the_largest_moments_within_atomic_spheres_μB": {"Mo": 1.39}}, "structure": {"cell": {"a": 7.001, "c": 17.233}, "sites": [["Rb", "6c", 0, 0, 0.2499], ["Mo", "3a", 0, 0, 0], ["Cl", "18h", 0.161, 0.839, 0.0807]], "relaxed_in": "r²SCAN+U+rVV10 (U = 2.7 eV on Mo)", "starting_structure": "a calculated one, made by putting other elements into a structure from the Materials Project or the Crystallography Open Database and relaxing it with the learned potential PET-OMat"}, "ground_state": {"method": "r²SCAN+U+rVV10", "program": "dft", "energy_above_hull_meV_per_atom": 0, "band_gap_eV": 1.25, "magnetic_order": "antiferromagnetic", "kind_of_order_is_decided_in_this_method": false}, "notes_on_the_results": {"notes": ["The remaining notes are on the crystal's structure and ground state.", "The crystal's structure is within 0.1 Å of space group Fm-3m.", "The crystal's relaxation began in space group Fm-3m with 9 atoms in the primitive cell, and didn't keep that symmetry.", "The magnetic order is undecided, since the lowest states are too close to rank with confidence. The spins lie 7.0 Å or more apart and hardly couple, so they would be paramagnetic at all but the lowest temperatures.", "The gap depends on the order: in r²SCAN+U+rVV10 and on the same k-points, another state, with a net moment of 2.0 μB per formula unit, has a gap that is 0.24 eV narrower.", "The gap in r²SCAN+U+rVV10 may be too narrow, but a U on Mo or W can also open a gap in a crystal that is really a metal."]}, "run_times": {"this_property": ["HSE06 single point with band energies, 2 runs (18 atoms, 18 k-points, bands at 4 k-points, spin-polarised): 28 s to 2.9 min each on 16 vCPUs.", "PBEsol+U single point, 2 runs (18 atoms, 4 k-points, spin-polarised): 6 s each on 4 vCPUs (AMD EPYC).", "PBEsol+U search for the lowest filling of the orbitals (18 atoms, 4 k-points, spin-polarised, light settings): 44 s on 4 vCPUs (AMD EPYC).", "Together these used 57 vCPU-minutes."]}}